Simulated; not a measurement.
{"formula": "AlN", "space_group": "F-43m", "property": "point defect", "of": {"defect": "interstitial N"}, "method": {"name": "r²SCAN supercell at one k-point, searched from several starting structures in PBEsol, relaxed in VASP, given its energies by single points in our DFT code, corrected for its size, and set against HSE06's band edges", "program": "VASP 6.6.1 for the supercells' structures, with our DFT code for their energies, our DFT code for the band edges and the permittivity, and pydefect 0.10.1 for the correction", "known_error": "This sort of defect wasn't checked systematically, but donors' levels deeper than 0.1 eV were 0.4 eV from measured ones on average, and anion vacancies' 0.6 eV; formation energies were 0.5 eV off for Schottky and Frenkel pairs, nearly all in halides, and a like calculation of neutral oxygen vacancies was 0.8 eV off. All those tests but the oxygen vacancies' had VASP's energies for the supercells, and not our DFT code's. The cells weren't relaxed again in our DFT code, which would usually change the energies only slightly. A capture's relaxation and emission peak are more sensitive to that."}, "notes": ["Aligned by the mean electrostatic potential, HSE06's valence-band top lies 0.68 eV below r²SCAN's, and its conduction-band bottom 0.06 eV below r²SCAN's, whose gap is 3.93 eV with the supercell's settings. Unless it is said below, a deep level stays put while those edges move, so its depth changes by that edge's shift.", "N₂ is taken as no richer than at 1000 K and 1 bar, and all else is at 0 K.", "The remaining notes are on the crystal's structure and ground state.", "The gap in r²SCAN is typically 20 to 30% too narrow, by our tests."], "caution": "Some of these results are doubtful; see the notes after them.", "values": {"host_band_gap_eV": 4.55, "stable_charges": [3, 2, 1, 0, -1], "further_charges_may_be_stable": true, "transition_levels": [{"charges": "+3/+2", "above_valence_band_eV": 0.09, "below_conduction_band_eV": 4.47}, {"charges": "+2/+1", "above_valence_band_eV": 0.75, "below_conduction_band_eV": 3.8}, {"charges": "+1/0", "above_valence_band_eV": 2.45, "below_conduction_band_eV": 2.11}, {"charges": "0/-1", "above_valence_band_eV": 3.17, "below_conduction_band_eV": 1.38}], "formation_energy_with_fermi_level_at_valence_band_top_eV": {"+3": 2.65, "+2": 2.73, "+1": 3.48, "0": 5.93, "-1": 9.1}, "formation_energy_with_fermi_level_in_mid_gap_eV": 5.76, "growth_for_these_energies": {"favours_the_defect": "most", "chemical_potentials_from_elements_at_0_K_eV": {"N": -1.03}, "in_equilibrium_with": ["N₂ gas at 1000 K and 1 bar"]}, "opposite_growth": {"chemical_potentials_from_elements_at_0_K_eV": {"N": -3.21}, "in_equilibrium_with": ["elemental Al"], "adds_to_formation_energy_eV": 2.18}, "unpaired_electrons": {"+3": 0, "+2": 1, "+1": 2, "0": 1, "-1": 0}, "capture_of_a_carrier": {"charge_before": 0, "captures": "hole", "zero_phonon_line_eV": 2.45, "relaxation_energy_eV": 1.25, "mean_phonon_energy_meV": 83, "huang_rhys_factor": 15.0, "classical_barrier_to_nonradiative_capture_eV": 0.29, "emission_peak_if_radiative_eV": 1.2, "emission_width_at_300_K_eV": 0.79}}, "structure": {"cell": {"a": 4.37}, "sites": [["Al", "4a", 0, 0, 0], ["N", "4c", 0.25, 0.25, 0.25]], "relaxed_in": "r²SCAN", "starting_structure": "a calculated one from the Materials Cloud three-dimensional crystals database, as copied in the data set Massive Atomic Diversity"}, "ground_state": {"method": "r²SCAN", "program": "our DFT code", "energy_above_hull_meV_per_atom": 24, "magnetic_order": "none"}, "notes_on_the_results": {"notes": ["Charges from +3 to −3 were calculated, in a supercell of 72 atoms whose images lie 9.8 Å apart. There, at one mean-value k-point, away from Γ, VASP relaxed 28 defect structures with PBEsol, and then, with r²SCAN, the best at each charge that the defect held. A relaxation stops, often at its first step in the second functional, once it is predicted to gain under 4 meV more in the first or 8 meV in the second, and that gain is counted. One that runs out of steps may have up to 50 meV left. The size correction (after Kumagai and Oba) uses a static permittivity of 8.0.", "The formation energies and levels are from single points in our DFT code with r²SCAN, at the same k-point, on the structures that VASP relaxed: the perfect cell's and the defect's at charges of +3, +2, +1, 0, −1, −2 and −3. The elements' energies are our DFT code's too, as the chemical potentials are. The structures, the spins, the orbitals that decide which states count and the relaxation that follows a capture are VASP's. So are r²SCAN's own gap and band edges above.", "At a charge of −1, it has 1 N at 1.50 Å and 1 Al at 1.75 Å, and one N atom has moved 0.8 Å away from it. At a charge of 0, with one unpaired electron and 64% of the atoms' spin on one N, it has 1 N at 1.38 Å, and one N atom has moved 0.8 Å away from it. At a charge of +1, with two unpaired electrons and 82% of the atoms' spin on two N, it has 1 N at 1.30 Å. At a charge of +2, with one unpaired electron and 75% of the atoms' spin on two N, it has 1 N at 1.21 Å. At a charge of +3, it has 1 N at 1.16 Å.", "From its element at 0 K, whatever else that would form, it costs 1.03 eV less.", "At a charge of 0 the defect can capture a hole from the valence-band top, which frees 2.45 eV. The atoms then move, by 3.0 amu^½ Å in mass-weighted distance, and give 1.25 eV to phonons, so the emission peaks at 1.20 eV. Of that relaxation, 0.23 eV is the correction for the cell's size, mostly for the ions' polarisation beyond it. The motion and its forces are only those within the cell. By the forces that set off that motion, the phonons' mean energy is 83 meV, and so the Huang–Rhys factor is 15. That makes the band 0.76 eV wide at half its height in the cold, and 0.79 eV at 300 K. The two states' parabolas cross 0.29 eV up, which is the classical barrier to capture without light. Any error in HSE06's gap passes into these energies. Stiff modes rule the phonons' mean energy, so the Huang–Rhys factor is a lower bound. In our tests in GaN, this method's emission peaks were 0.15 to 0.9 eV too low.", "That near the valence-band top, and at so high a charge, (+3/+2) may not lie in the gap at all, given the error of the correction for the cell's size. The search stops at a charge of +3, though the defect has more electrons to lose. So a level may be missing, and the formation energy too high where the Fermi level is low.", "With the Fermi level at the valence-band top, the formation energy is 14.83 eV at a charge of −2 and 19.56 eV at −3. By these runs those charges are never stable, and in a larger cell the defect may not keep them.", "The size correction reaches 2.5 eV, so the energy at a charge of +3 is less sure. The level (+3/+2) lies inside r²SCAN's own valence band, and would leave the gap if it moved with that edge to HSE06's. Each charge's spin was chosen in PBEsol, at a k-point that splits degenerate levels, so a higher one may be the true one. Only the nearest neighbours are listed, so longer bonds may be left out. HSE06 often makes so wide a gap too narrow, by a few tenths of an eV or, in the widest, by over 2 eV, so levels may lie further from one edge or both than is given, and one just inside the true gap may be missed. The edges' error also passes into the formation energies of charged states, and of those with a shallow or localised carrier.", "The remaining notes are on the crystal's structure and ground state.", "The crystal lies 24 meV per atom above another structure of this formula, a measured one (COD 9008860) in space group P6_3mc."]}, "run_times": {"this_property": ["Our DFT code, r²SCAN single point, 9 runs: from 3 s (2 atoms, 432 k-points) to 49 s (73 atoms, 1 k-point, spin-polarised, charged cell) on 4 vCPUs (Intel Xeon), summing to 3.7 min.", "Our DFT code, HSE06 single point with band energies (2 atoms, 6×6×6 k-mesh, bands at 1 k-point): 2 s on 16 vCPUs (Intel Xeon).", "Our DFT code, r²SCAN single point with band energies (2 atoms, 10×10×10 k-mesh, bands at 4 k-points): 6 s on 4 vCPUs (Intel Xeon).", "Our DFT code, r²SCAN DFPT Γ-point phonons, permittivity and Born charges with their ground state (2 atoms, 432 k-points, further k-points of its own for the field's response): 6 s on 4 vCPUs (Intel Xeon).", "pydefect, finite-size charge corrections, 34 runs: 2 to 3 s each on 4 vCPUs, summing to 88 s.", "Its runs, timed or not, include those on the perfect crystal, and any on an element, but not those behind its hull of competing phases."]}}